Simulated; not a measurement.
{"formula": "SrCaCuSi3", "space_group": "Fmmm", "property": "plasma frequency and Fermi velocity", "method": {"name": "r²SCAN", "program": "The DFT code and BoltzTraP2 26.3.1", "known_error": "In our tests on 28 metals, its plasma frequencies missed the measured ones by 13% in the median and were mostly too high, most of all in the magnets Fe and FeSn, at 1.7 and 2.6 times the measured."}, "notes": ["BoltzTraP2 interpolated the bands from 152 irreducible k-points. The sums over the Fermi surface are at 300 K, without spin–orbit coupling. The plasma frequency is Drude's, unscreened. All electrons are taken to have one mean free path λ, which isn't calculated. Correlations that make electrons heavier are left out."], "structure": {"cell": {"a": 8.13, "b": 9.037, "c": 14.002}, "sites": [["Sr", "8h", 0, 0.2467, 0], ["Ca", "8f", 0.25, 0.25, 0.25], ["Cu", "8i", 0, 0, 0.3329], ["Si", "8i", 0, 0, 0.17], ["Si", "16n", 0.2474, 0, 0.4147]], "relaxed_in": "r²SCAN", "starting_structure": "a calculated one from the Open Quantum Materials Database"}, "values": {"plasma_frequency_eV": 1.97, "rms_fermi_velocity_1e5_m_per_s": 4.92, "resistivity_times_mean_free_path_1e-16_ohm_m2": 64.5, "lowest_plasma_frequency_eV": 1.46, "highest_plasma_frequency_eV": 2.27, "resistivity_times_mean_free_path_along_best_axis_1e-16_ohm_m2": 47.8, "resistivity_times_mean_free_path_along_worst_axis_1e-16_ohm_m2": 113}, "ground_state": {"method": "r²SCAN", "program": "dft", "energy_above_hull_meV_per_atom": 4, "magnetic_order": "none"}, "notes_on_the_results": {"notes": ["The plasma frequency is 2.27 eV along c, 2.08 along a and 1.46 along b, with a root mean square of 1.97. On their own k-mesh, these sums have 0.13 states per eV and atom at the Fermi level.", "The resistivity times λ is 47.8 × 10⁻¹⁶ Ω m² along c, 59.5 along a and 113 along b, with a harmonic mean of 64.5."]}, "run_times": {"this_property": ["r²SCAN single point with band energies, 3 runs (12 atoms, 192 k-points): from 11 s (bands at 62 k-points) to 22 s (bands at 320 k-points) on 16 vCPUs (AMD EPYC), summing to 49 s.", "BoltzTraP2, band interpolation and Boltzmann transport, 2 runs (12 atoms, 5 bands): 3 s (62 irreducible k-points) and 3 s (152 irreducible k-points) on 4 vCPUs (Intel Xeon).", "Together these used 13 vCPU-minutes."]}}